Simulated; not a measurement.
{"formula": "ZrNi2Al5", "space_group": "I4/mmm", "property": "thermal expansion", "method": {"name": "the quasi-harmonic approximation to first order (Grüneisen's relation), by finite displacements in r²SCAN", "program": "The DFT code for the forces and stresses, with our own scripts for the phonons and their sums", "known_error": "In our test of r²SCAN on 24 metals, mostly elements, the mean coefficient near 300 K was typically 10% from the measured one, and nine in ten were within 27%, while along an axis r²SCAN and PBEsol differed by up to 7 × 10⁻⁶/K in seven metals, and by 17 in a layered one."}, "notes": ["The phonons are frozen waves at 2 special wavevectors, in supercells of up to 32 atoms, with the crystal pulled and pushed by up to 0.8%.", "The modes and the stiffness are kept as at 0 K, so above 300 K a real crystal's coefficient usually rises further than these do.", "The full quasi-harmonic approximation, which lets the crystal soften as it swells and here, as a simplification, takes each frequency as a straight line in the strain, is no surer than the first order.", "In our test, a finer set of wavevectors typically moved the Grüneisen parameter of a group of modes by under 0.1, but by up to 0.4, and its mean frequency by up to 6%.", "The listed modes are at the volume of 0 K, and their Grüneisen parameters are for pressure from all sides. A single mode's is less sure than a group's, above all at a low frequency.", "In a metal the axes are much less sure than their mean.", "Left out are defects, melting and other changes of phase, and any anharmonicity beyond the modes' shift with strain.", "A mean coefficient is over the directions, and at one temperature unless a range is named. The bulk moduli are Reuss's bound. Those at 0 and 300 K are the static lattice's at those temperatures' volumes, so they have only the softening that comes from swelling. The modes are grouped by frequency, and their Grüneisen parameters are weighted by heat capacity. Those, the thermal pressures and any compliances are at the volume of 0 K with zero-point motion, and the mean coefficient is the thermal pressure over three times the modulus there.", "Wavevectors q are in the reciprocal axes of the conventional cell."], "structure": {"cell": {"a": 3.999, "c": 14.469}, "sites": [["Zr", "2a", 0, 0, 0], ["Ni", "4e", 0, 0, 0.2394], ["Al", "2b", 0, 0, 0.5], ["Al", "8g", 0, 0.5, 0.1483]], "relaxed_in": "r²SCAN", "starting_structure": "a calculated one from the Materials Project"}, "values": {"mean_linear_expansion_at_300_K_1e-6_per_K": 10.6, "expansion_by_axis_at_300_K_1e-6_per_K": {"a": 11.4, "b": 11.4, "c": 9.0}, "thermal_pressure_by_axis_at_300_K_MPa_per_K": {"a": 4.2, "b": 4.2, "c": 3.8}, "compliances_at_0_K_per_TPa": {"S11 + S12": 3.9, "S13": -1.3, "S33": 5.19}, "mean_linear_expansion_by_temperature_1e-6_per_K": {"100 K": 5.2, "200 K": 9.2, "300 K": 10.6, "400 K": 11.2, "500 K": 11.5, "700 K": 11.8, "1000 K": 12.0, "1300 K": 12.1}, "mean_linear_expansion_from_300_to_1000_K_1e-6_per_K": 11.6, "fully_quasi_harmonic_expansion_at_300_K_1e-6_per_K": 11.1, "electrons_part_of_expansion_1e-6_per_K": 0.1, "mean_gruneisen_parameter_at_300_K": 1.6, "mean_frequency_by_third_of_the_modes_cm-1": {"lowest": 150, "middle": 239, "highest": 338}, "gruneisen_parameter_by_third_of_the_modes": {"lowest": 1.6, "middle": 1.7, "highest": 1.4}, "part_of_mean_expansion_by_third_of_the_modes_1e-6_per_K": {"lowest": 3.8, "middle": 3.8, "highest": 2.9}, "thermal_pressure_at_300_K_MPa_per_K": 4.1, "zero_point_swelling_percent_of_volume": 0.61, "volume_at_300_K_Å3_per_atom": 14.64, "density_at_300_K_g_per_cm3": 4.87, "static_bulk_modulus_GPa": 131, "bulk_modulus_at_0_K_GPa": 128, "bulk_modulus_at_300_K_GPa": 125, "heat_capacity_at_constant_pressure_at_300_K_J_per_K_mol_atoms": 22.6, "specific_heat_at_300_K_J_per_g_K": 0.527, "electrons_part_of_heat_capacity_J_per_K_mol_atoms": 0.2, "calculated_wavevectors": [{"at": "q = (1/4, 1/4, 1/2)", "percent_of_zone": 50.0, "modes_as_cm-1_and_gruneisen_parameter": [[109, 1.5], [125, 1.2], [131, 1.5], [159, 1.8], [161, 1.6], [164, 1.8], [166, 1.6], [182, 1.7], [193, 1.77], [201, 1.68], [202, 1.75], [210, 1.88], [268, 1.76], [275, 1.52], [277, 1.94], [288, 1.55], [304, 1.35], [310, 1.7], [328, 1.21], [333, 1.58], [333, 1.42], [337, 1.55], [381, 1.36], [384, 1.36]]}, {"at": "q = (1/4, 1/4, 0)", "percent_of_zone": 50.0, "modes_as_cm-1_and_gruneisen_parameter": [[117, 1.9], [118, 1.2], [134, 1.8], [157, 1.7], [165, 1.8], [171, 1.55], [171, 1.68], [172, 1.53], [186, 1.79], [199, 1.62], [199, 1.7], [211, 1.88], [269, 1.72], [273, 1.48], [278, 1.98], [298, 1.54], [301, 1.78], [306, 1.4], [327, 1.2], [334, 1.63], [335, 1.34], [336, 1.56], [382, 1.35], [384, 1.37]]}]}, "ground_state": {"method": "r²SCAN", "program": "dft", "energy_above_hull_meV_per_atom": 3, "magnetic_order": "none"}, "notes_on_the_results": {"notes": ["The wavevectors were chosen by the learned potentials PET-OMAD and PET-MAD, which give 7.6 and 11.2 × 10⁻⁶/K for the mean coefficient at 300 K, on structures that the potentials relaxed and DFT didn't. To judge by them, this set may miss the mean coefficient by 0.1 × 10⁻⁶/K, and an axis by 0.9.", "No mode at these wavevectors has a negative Grüneisen parameter.", "In DFT the crystal has no imaginary mode at the wavevectors that were calculated for these numbers, near the volume that zero-point motion gives it. The electrons are smeared by 0.25 eV, which can hide an instability that comes from states near the Fermi level. The crystal is stable throughout the zone in the learned potentials PET-OMAD, PET-MAD and PET-OMat, on structures that the potentials relaxed and DFT didn't.", "A separate calculation of its harmonic spectrum, by frozen waves, found no imaginary mode at its own wavevectors."]}, "run_times": {"this_property": ["The learned potential PET-OMAD, relaxation, and quasi-harmonic phonons in supercells (8-atom unit cell): 2.8 min on 4 vCPUs (AMD EPYC).", "The learned potential PET-MAD, relaxation, and quasi-harmonic phonons in supercells (8-atom unit cell): 4.7 min on 4 vCPUs (AMD EPYC).", "The learned potential PET-OMat, relaxation, and quasi-harmonic phonons in supercells (8-atom unit cell): 2.9 min on 4 vCPUs (AMD EPYC).", "r²SCAN single point, 14 runs (8 atoms, 800 k-points): 13 to 19 s each on 4 vCPUs (Intel Xeon), summing to 3.7 min.", "r²SCAN single point, 44 runs (32 atoms, 72 k-points): 25 s to 2.0 min each on 16 vCPUs (Intel Xeon), summing to 29 min.", "Together these used 8.8 vCPU-hours."]}}